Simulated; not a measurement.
{"formula": "Cr2AlC", "space_group": "P6_3/mmc", "property": "the elastic constants, and the bulk, shear and Young's moduli", "method": {"name": "small strains, starting from the crystal as relaxed in BLYP", "program": "our DFT code", "run_in": "BLYP", "as_run": ["Our DFT code strained the relaxed crystal, in BLYP."], "in_general": "The cell is strained slightly along each independent direction, its atoms are relaxed, and the elastic constants are read from the stresses, in the ground state's own method and magnetic order. The moduli are Hill's means for a dense polycrystal at 0 K. They say how a perfect crystal gives at first, and nothing of when it yields or breaks. Our DFT code, VASP or ABINIT gives the forces and stresses, and our own scripts fit the constants to them. Outside our DFT code they also relax the atoms, and they correct VASP's stress for its cutoff."}, "notes": ["Our DFT code strained the relaxed crystal, in BLYP."], "structure": {"cell": {"a": 2.895, "c": 12.763}, "sites": [["Cr", "4f", "1/3", "2/3", 0.5847], ["Al", "2c", "1/3", "2/3", 0.25], ["C", "2a", 0, 0, 0]], "relaxed_in": "BLYP", "starting_structure": "a calculated one from the Materials Project"}, "values": {"bulk_modulus_in_GPa": 154, "shear_modulus_in_GPa": 113, "Young's_modulus_in_GPa": 273}, "notes_on_the_results": {"notes": ["Elastic constants in GPa (atoms relaxed under strains of about 2%, x along a and y in the plane of a and b, averaged over magnetic domains): C₁₁ = 302, C₁₂ = 62.3, C₁₃ = 86.0, C₃₃ = 312, C₄₄ = 110.", "A polycrystal, by Hill's mean: bulk modulus 154 GPa, shear modulus 113 GPa, Young's modulus 273 GPa, Poisson's ratio 0.20."]}, "run_times": {"this_calculation": ["Our DFT code, BLYP relaxation in a fixed cell for the elastic constants, 7 runs (16 atoms, 1,932 k-points, spin-polarised): from 2.2 min to 3.9 min (both of those: 4 steps) on 16 vCPUs (AMD EPYC), summing to 22 min."]}}